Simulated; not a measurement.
{"formula": "SrLaMgNbO6", "space_group": "I-4", "property": "relaxed structure and formation energy", "method": {"name": "r²SCAN", "program": "dft", "known_error": "On oxides and halides in our tests, it missed measured formation enthalpies by 0.07 eV per atom and volumes by 1% on average. Its competing phases and elements may have used any of our builds. Put on one zero, their energies agreed within 0.13 meV per atom in nine of ten, but about one magnetic run in fifty ended in another state."}, "notes": ["The hull is built from a list of measured and predicted phases of these elements, in the same method. Most of those were relaxed by a learned potential and then loosely by DFT, which in a few left the potential's cell as it was.", "In our tests the cohesive energies of 22 transition metals missed by 0.4 eV per atom on average, and a compound carries its elements' errors in proportion.", "A label such as O1 counts that element's sites, in the structure's order.", "Our list of phases has no other structure of this formula, so none was compared.", "In a wide-gap oxide of Ti, V, Nb, Ta, Mo or W, the gap in r²SCAN is typically 0 to 15% below the measured edge of absorption, by our tests."], "caution": "Some of these results are doubtful; see the notes after them.", "structure": {"cell": {"a": 5.595, "c": 8.054}, "sites": [["Sr", "2a", 0, 0, 0], ["La", "2b", 0, 0, 0.5], ["Mg", "2c", 0, 0.5, 0.25], ["Nb", "2d", 0, 0.5, 0.75], ["O", "4f", 0, 0.5, 0.5041], ["O", "8g", 0.1883, 0.1996, 0.7405]], "relaxed_in": "r²SCAN", "before_relaxation": {"source": "a calculated one from the Alexandria database", "space_group": "I-4", "cell": {"a": 5.659, "c": 8.134}, "sites": [["Sr", "2a", 0, 0, 0], ["La", "2b", 0, 0, 0.5], ["Mg", "2c", 0, 0.5, 0.25], ["Nb", "2d", 0, 0.5, 0.75], ["O", "4f", 0, 0.5, 0.5032], ["O", "8g", 0.1847, 0.1954, 0.7382]]}}, "values": {"formation_energy_eV_per_atom": -3.317, "energy_above_hull_meV_per_atom": 1, "cohesive_energy_eV_per_atom": 6.41, "band_gap_eV": 4.04, "gap_is_direct": false, "least_direct_gap_eV": 4.08, "density_g_per_cm3": 5.79, "volume_Å3_per_atom": 12.61, "magnetic_order": "none", "dimensions_of_bonding": 3, "is_polar": false, "nearest_neighbours_Å": {"Nb–O": 1.98, "Mg–O": 2.05, "La–O": 2.47, "Sr–O": 2.59}, "neighbours": {"Sr": "12 O (4 at 2.59, 4 at 2.80 and 4 at 3.10 Å) [distorted SrO₁₂ cuboctahedron]", "La": "8 O (4 at 2.47 and 4 at 2.80 Å) [4 more O at 3.20 Å]", "Mg": "6 O (2 at 2.05 and 4 at 2.07 Å) [MgO₆ octahedron]", "Nb": "6 O at 1.98 Å [NbO₆ octahedron]", "O1": "1 Nb at 1.98 Å, 1 Mg at 2.05 Å, 2 Sr at 2.80 Å and 2 La at 2.80 Å", "O2": "1 Nb at 1.98 Å, 1 Mg at 2.07 Å, 1 La at 2.47 Å and 2 Sr at 2.59 and 3.10 Å"}, "shortest_distances_of_other_pairs_Å": {"Sr–Mg": 3.45, "Sr–Nb": 3.45, "La–Mg": 3.45, "La–Nb": 3.45, "Sr–La": 3.96, "Mg–Nb": 3.96}, "lowest_mixture_of_other_formulas": [{"formula": "Sr3MgNb2O9", "space_group": "P-3c1", "share_of_atoms": 0.5, "formation_energy_eV_per_atom": -3.218, "structure_is_from": "our own calculations"}, {"formula": "La3NbO7", "space_group": "Pnma", "share_of_atoms": 0.367, "formation_energy_eV_per_atom": -3.578, "structure_is_from": "the Materials Project"}, {"formula": "MgO", "space_group": "Fm-3m", "share_of_atoms": 0.133, "formation_energy_eV_per_atom": -2.973, "structure_is_from": "the Materials Project"}], "energy_above_that_mixture_meV_per_atom": 1}, "notes_on_the_results": {"notes": ["A learned potential took the relaxation's first steps, and DFT finished it. Its relaxation looked for no distortion of lower symmetry, except any that an order of spins or orbitals brings. A separate calculation of its harmonic phonons, in the same method, gave an imaginary mode. That may mean that the crystal would distort at 0 K. These values are for the structure as given.", "Through its 12 O, Sr shares faces with 4 La, 4 Mg and 4 Nb, edges with 2 La, and corners with 12 Sr. Through its 8 O, La shares faces with 4 Sr, edges with 2 Sr, 4 Mg and 4 Nb, and corners with 4 La. Through its 6 O, Mg shares faces with 4 Sr, edges with 4 La, and corners with 6 Nb. Through its 6 O, Nb shares faces with 4 Sr, edges with 4 La, and corners with 6 Mg.", "The formation energy is relative to fcc Sr (ferromagnetic in r²SCAN, unlike the real metal; the moments lower that metal by about 8 meV per Sr atom), double hcp La, hcp Mg, bcc Nb and O₂ molecules.", "No moments survive from a start with parallel spins.", "The band gap is indirect, from Γ to the zone-boundary point k = (0.5, 0.5, 0). The least direct gap lies at the zone-boundary point k = (0.5, 0.5, 0). Here k is in the reciprocal axes of the conventional cell."]}, "run_times": {"relaxation_and_ground_state": ["The learned potential PET-MAD, first guess at the structure, which DFT may not use (10 atoms): 11 s on 4 vCPUs (AMD EPYC).", "r²SCAN single point, 2 runs (10 atoms): 11 s (300 k-points) and 14 s (4×4×4 k-mesh, spin-polarised) on 4 vCPUs (AMD EPYC).", "r²SCAN relaxation (10 atoms, 4×4×4 k-mesh, 4 steps): 9 s on 4 vCPUs (AMD EPYC).", "r²SCAN single point with band energies, 3 runs (10 atoms, 4×4×4 k-mesh): from 12 s (bands at 20 k-points) to 15 s (bands at 15 k-points) on 4 vCPUs (AMD EPYC), summing to 40 s.", "Together these used 5.7 vCPU-minutes."]}}